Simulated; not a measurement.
{"formula": "Cr(BF4)F", "space_group": "C2/c", "property": "magnetic ground state among collinear orders", "method": {"name": "r²SCAN+U (U = 1 eV on Cr)", "program": "dft", "known_error": "On oxides and halides with a U in our tests, it told rightly whether a magnet has a net moment or is an antiferromagnet in 158 of 184, missed measured ordered moments by 0.3 μB on average, and gave an order to 10 of 11 that really have none. Its competing phases and elements may have used one too. Put on one zero, their energies agreed within 0.13 meV per atom in nine of ten, but about one magnetic run in fifty ended in another state."}, "notes": ["The moments are spins alone, and a site's is that within a sphere whose radius is about 0.4 of its atom's shortest bond.", "In our tests on five chlorides and bromides, the gap in r²SCAN with a U was up to 1.5 eV too narrow. We have tested no fluoride, whose gap may be several eV too narrow."], "caution": "Some of these results are doubtful; see the notes after them.", "structure": {"cell": {"a": 7.384, "b": 8.145, "c": 7.166, "beta": 117.02}, "sites": [["Cr", "4a", 0, 0, 0], ["B", "4e", 0, 0.3331, 0.25], ["F", "4e", 0, 0.9099, 0.25], ["F", "8f", 0.0798, 0.23, 0.1448], ["F", "8f", 0.1552, 0.4279, 0.3953]], "relaxed_in": "r²SCAN+U (U = 1 eV on Cr)", "starting_structure": "a calculated one from the Alexandria database"}, "values": {"magnetic_order": "ferromagnetic", "kind_of_order_is_decided_in_this_method": false, "net_moment_μB_per_formula_unit": 4.0, "magnetisation_T": 0.49, "site_moments_μB": {"Cr": 3.1}, "list_of_orders": [{"order": "spins opposed in none of the Cr–Cr pairs at 3.58 Å, half at 5.50 Å and half at 5.57 Å", "energy_meV_per_magnetic_atom": 0.0}, {"order": "parallel spins", "energy_meV_per_magnetic_atom": 0}, {"order": "spins opposed in none of the Cr–Cr pairs at 3.58 Å, all at 5.50 Å and all at 5.57 Å", "energy_meV_per_magnetic_atom": 0.0}, {"order": "spins opposed in half of the Cr–Cr pairs at 3.58 Å, half at 5.50 Å and none at 5.57 Å", "energy_meV_per_magnetic_atom": 1.1}, {"order": "spins opposed in all of the Cr–Cr pairs at 3.58 Å, all at 5.50 Å and none at 5.57 Å", "energy_meV_per_magnetic_atom": 2.1}]}, "ground_state": {"method": "r²SCAN+U", "program": "dft", "energy_above_hull_meV_per_atom": 0}, "notes_on_the_results": {"notes": ["By their coarse meshes of k-points, the list's energies can be several meV off.", "The lowest calculated mixture of competing phases rests on the fitted energy of Cr, with which that metal's compounds are usually off by 0.1 eV for each of its atoms, and seldom by over 0.3. Alloys and other metal-rich compounds of Cr are left out in r²SCAN+U, and one of them might lower the mixture.", "The magnetic order is undecided, since the lowest states are too close to rank with confidence. One of them has opposed spins and no net moment, and the values are for another.", "This is the lowest state found from ten collinear starts. The list's distances and energies, per Cr, are from rougher runs with fewer k-points, on the structure relaxed from parallel spins. With the full k-points, and relaxed only where that promised a gain, the best other state lies within 0.1 meV per Cr of it. The gap depends on the order: in r²SCAN+U and on the same k-points, another state, with opposed spins and no net moment, has a gap that is 0.07 eV wider. In the rougher runs, an opposed order at +2.1 meV per Cr has a gap in r²SCAN+U that is 0.30 eV wider than parallel spins'. The list leaves out further states, from +1.1 up.", "The electrons with a U may settle in several states, and this is the lowest that a search found in this cell."]}}